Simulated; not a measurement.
{"formula": "MgCO3", "space_group": "R-3c", "property": "relaxed structure and ground state", "method": {"name": "r²SCAN", "program": "VASP 6.6.1", "in_general": "The crystal is relaxed with density functional theory in VASP, a plane-wave PAW code, using r²SCAN, a meta-GGA functional, with spin. DFT starts from a learned potential's guess (PET-MAD or PET-OMat) where that lies near the starting structure, and from the starting structure too where the guess goes far. A few collinear magnetic orders are tried wherever a moment survives, and the relaxation keeps the starting symmetry unless such an order lowers it. All this is at 0 K, for perfectly ordered crystals, without zero-point energy, spin–orbit coupling, a Hubbard U or long-range dispersion forces. VASP gives the energies, forces and stresses, and our own optimiser moves the atoms and the cell, with the stress corrected for the finite cutoff."}, "structure": {"cell": {"a": 4.627, "c": 14.916}, "sites": [["Mg", "6b", 0, 0, 0], ["C", "6a", 0, 0, 0.25], ["O", "18e", 0.2776, 0, 0.25]], "relaxed_in": "r²SCAN", "starting_structure": "a measured one from the Crystallography Open Database", "before_relaxation": {"space_group": "R-3c", "cell": {"a": 4.635, "c": 15.019}, "sites": [["Mg", "6b", 0, 0, 0], ["C", "6a", 0, 0, 0.25], ["O", "18e", 0.2778, 0, 0.25]]}}, "values": {"volume_Å3_per_atom": 9.22, "density_g_per_cm3": 3.04, "formation_energy_eV_per_atom": -2.216, "cohesive_energy_eV_per_atom": 5.76, "band_gap_eV": 5.78, "least_direct_gap_eV": 6.38, "magnetic_order": "none"}, "measured": ["Measured at 297 K: a = 4.635 Å and c = 15.019 Å (Markgraf and Reeder, American Mineralogist 70, 590, 1985; COD 9000971). The relaxed volume is 1.0% smaller. In the measured cell, the relaxed fractional coordinates put every atom within 0.01 Å of its measured place."], "notes_on_the_results": {"notes": ["Relaxed MgCO₃: space group R-3c, 10 atoms in the primitive cell, 9.22 Å³ per atom, 3.04 g/cm³", "Neighbours: Mg has 6 O at 2.09 Å [MgO₆ octahedron]. C has 3 O at 1.28 Å. O has 1 C at 1.28 Å and 2 Mg at 2.09 Å. The shortest Mg–Mg distance is 3.65 Å.", "Formation energy: −2.216 eV per atom, from hcp Mg (space group P6_3/mmc), graphite (space group P6_3/mmc) and O₂ molecules.", "Cohesive energy: 5.76 eV per atom, from free atoms. The elements' own are Mg 1.71, C 7.61, O 2.81.", "Magnetism: no moments survive from a start with parallel spins.", "Band gap (r²SCAN): 5.78 eV, indirect, from a point near k = (0.31, 0.31, 0) to a point near k = (0, 0, 1). The least direct gap is 6.38 eV, at a point near k = (0.02, 0, 0.56). Here k is in the reciprocal axes of the conventional cell."]}, "run_times": {"this_calculation": ["VASP, r²SCAN single point, 2 runs (10 atoms): 49 s (245 k-points) and 50 s (4×4×4 k-mesh, spin-polarised, light settings) on 4 vCPUs (AMD EPYC).", "The learned potential PET-OMat, finite-difference Hessian to precondition DFT's relaxation (10 atoms): 9 s on 4 vCPUs (AMD EPYC).", "VASP, r²SCAN relaxation (10 atoms, 4×4×4 k-mesh, 2 steps): 69 s on 4 vCPUs (AMD EPYC).", "VASP, r²SCAN single point with band energies (10 atoms, 100 k-points, bands at 132 k-points): 2.3 min on 4 vCPUs (AMD EPYC).", "Together these used 21 vCPU-minutes."]}}